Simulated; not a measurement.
{"formula": "CaNb2O(P4O13)(P2O7)", "space_group": "C2/m", "property": "large polarons", "method": {"name": "r²SCAN, by Fröhlich's model and Feynman's solution of it, from the band masses, the Born charges and the vibrations at Γ", "program": "dft", "known_error": "In our tests on six simple semiconductors and halides, the electrons' coupling lay within 20% of the value that follows from measurements in five (listed by Devreese, arXiv:cond-mat/0004497) and was half of it in CuCl (whose measured phonon we took from memory), and holes, edges of d or f bands and compounds of Pb, Bi or Po weren't tested."}, "notes": ["Masses are in electron masses, at the polar phonons' energy from each band edge, and α is the Fröhlich coupling. The model leaves out short-range forces, which can trap a carrier whatever its α.", "Here k is in the reciprocal vectors of the cell that is given.", "The remaining notes are on the crystal's structure and ground state.", "The gap in r²SCAN is typically 20 to 30% too narrow, by our tests."], "structure": {"cell": {"a": 13.336, "b": 10.656, "c": 12.419, "beta": 96.1}, "sites": [["Ca", "4i", 0.2247, 0, 0.6363], ["Nb", "4g", 0, 0.2449, 0], ["Nb", "4i", 0.2862, 0, 0.3215], ["P", "4i", 0.1402, 0, 0.9091], ["P", "4i", 0.3431, 0, 0.0428], ["P", "8j", 0.0602, 0.2632, 0.6027], ["P", "8j", 0.1101, 0.2399, 0.2674], ["O", "4h", 0, 0.3302, 0.5], ["O", "4i", 0.1265, 0, 0.7897], ["O", "4i", 0.2593, 0, 0.9424], ["O", "4i", 0.2774, 0, 0.4589], ["O", "4i", 0.2971, 0, 0.1459], ["O", "8j", 0.0237, 0.1946, 0.3381], ["O", "8j", 0.0571, 0.2394, 0.1498], ["O", "8j", 0.0946, 0.3817, 0.9726], ["O", "8j", 0.0987, 0.116, 0.9647], ["O", "8j", 0.1018, 0.3692, 0.6756], ["O", "8j", 0.1308, 0.1688, 0.5689], ["O", "8j", 0.1506, 0.3639, 0.3005], ["O", "8j", 0.1845, 0.1317, 0.2778]], "relaxed_in": "r²SCAN", "starting_structure": "a measured one from the Crystallography Open Database"}, "values": {"electron_frohlich_coupling": null, "electron_polaron_binding_meV": null, "electron_polaron_mass_m_e": null, "hole_frohlich_coupling": 8.1, "hole_polaron_binding_meV": null, "hole_polaron_mass_m_e": null, "mean_longitudinal_polar_phonon_meV": 81}, "ground_state": {"method": "r²SCAN", "program": "dft", "energy_above_hull_meV_per_atom": 0, "magnetic_order": "none"}, "notes_on_the_results": {"notes": ["ε∞ is 2.84 and ε₀ is 8.19, and 1/ε∞ − 1/ε₀, as a mean over directions, is 0.229. The longitudinal polar modes that screen most lie between 42 and 162 meV. One mean stands for them only roughly.", "Electrons, at the zone-boundary point k = (0, 0, 0.5): the conductivity mass is 1.7, and α uses ⟨√m⟩² = 4.2. Summed over the polar modes, α is 6.30, and with a mean phonon of 81 meV the length √(ħ/2mω) is 3.3 Å. The polaron is bound by 579 meV, and its mass is 700. With the band's anisotropy, the coupling is taken to add to the polaron's mass as α = 12.98 would in a round band. By direction and band, the masses run from about 0.55 to 430 or more, so one mass stands for them only roughly. The polaron's binding and mass are unsure, since so strongly coupled a carrier may well trap itself and hop, which a large polaron's model doesn't describe. None of these numbers for the electrons counts as a value, since in some directions their band turns back short of the energy at which its mass is fitted, which can make the conductivity mass several times too light.", "Holes, at the zone-boundary point k = (0, 0, 0.5): the conductivity mass is 3.8, and α uses ⟨√m⟩² = 6.9, over 2 bands. Summed over the polar modes, α is 8.10, and with a mean phonon of 81 meV the length √(ħ/2mω) is 2.6 Å. The polaron is bound by 802 meV, and its mass is 1200. With the band's anisotropy, the coupling is taken to add to the polaron's mass as α = 12.21 would in a round band. The bands' mixing, which is left out, would make the polaron heavier. By direction and band, the masses run from about 1.5 to 160 or more, so one mass stands for them only roughly. The polaron's binding and mass count as no value, since so strongly coupled a carrier may well trap itself and hop, which a large polaron's model doesn't describe."]}, "run_times": {"this_property": ["r²SCAN DFPT Γ-point phonons, permittivity and Born charges with their ground state (60 atoms, 24 k-points, further k-points of its own for the field's response): 6.3 min on 16 vCPUs (AMD EPYC).", "r²SCAN single point with band energies, 3 runs (60 atoms, 16 k-points): from 16 s (bands at 5 k-points) to 57 s (bands at 105 k-points) on 16 vCPUs (AMD EPYC), summing to 92 s.", "Together these used 2.1 vCPU-hours."]}}